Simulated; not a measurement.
{"formula": "K4AuBr2Cl", "space_group": "P2/m", "property": "electric field gradients and quadrupole couplings", "method": {"name": "r²SCAN+rVV10", "program": "dft", "known_error": "These runs use's own PAW data, which differ from the ground state's."}, "notes": ["The gradients are for atoms at rest. Vzz is the tensor's principal value of largest size. A coupling is the size of eQVzz/h, for the isotope's tabulated quadrupole moment Q (Stone, IAEA, INDC(NDS)-0833, 2021). A site's number counts its element's sites in the structure's order.", "Spin–orbit coupling is left out, which can move the gradients at and beside Au. In our tests it moved some heavy elements' by next to nothing, and Bi's in Bi₂Se₃ by over half.", "The remaining notes are on the crystal's structure and ground state.", "In our tests on compounds of Rh, Ir, Pd, Pt or Au with oxygen or a halogen, the gap in r²SCAN+rVV10 was typically 30 to 50% narrower than HSE06's, which may itself be too wide.", "With spin–orbit coupling a gap in r²SCAN+rVV10 is usually too narrow, so it needn't be nearer the real one than the gap without."], "values": {"sites": {"K1": {"Vzz_1e21_V_per_m2": 0.108, "asymmetry": 0.36, "isotope": "39K", "quadrupole_coupling_size_MHz": 0.157, "highest_NQR_line_MHz": 0.08}, "K2": {"Vzz_1e21_V_per_m2": 0.088, "asymmetry": 0.68, "isotope": "39K", "quadrupole_coupling_size_MHz": 0.128, "highest_NQR_line_MHz": 0.069}, "Au": {"Vzz_1e21_V_per_m2": 1.61, "asymmetry": 0.25, "Vzz_axis": "at 48° to its shortest bond (to K)", "isotope": "197Au", "quadrupole_coupling_size_MHz": 21.3, "highest_NQR_line_MHz": 10.7}, "Br1": {"Vzz_1e21_V_per_m2": -0.88, "asymmetry": 0.49, "isotope": "79Br", "quadrupole_coupling_size_MHz": 6.59, "highest_NQR_line_MHz": 3.42}, "Br2": {"Vzz_1e21_V_per_m2": 0.88, "asymmetry": 0.67, "isotope": "79Br", "quadrupole_coupling_size_MHz": 6.61, "highest_NQR_line_MHz": 3.54}, "Cl": {"Vzz_1e21_V_per_m2": -0.25, "asymmetry": 0.59, "isotope": "35Cl", "quadrupole_coupling_size_MHz": 0.492, "highest_NQR_line_MHz": 0.26}}}, "structure": {"cell": {"a": 7.923, "b": 4.563, "c": 7.964, "beta": 109.3}, "sites": [["K", "2m", 0.2427, 0, 0.7407], ["K", "2n", 0.2482, 0.5, 0.257], ["Au", "1a", 0, 0, 0], ["Br", "1e", 0.5, 0.5, 0], ["Br", "1g", 0.5, 0, 0.5], ["Cl", "1f", 0, 0.5, 0.5]], "relaxed_in": "r²SCAN+rVV10", "starting_structure": "a calculated one from the Alexandria database"}, "ground_state": {"method": "r²SCAN+rVV10", "program": "dft", "energy_above_hull_meV_per_atom": 43, "magnetic_order": "none"}, "notes_on_the_results": {"notes": ["By Löwdin's projections in the DFT code, Au's d orbitals hold 9.96 electrons, and dxy + dx²−y² − (dxz + dyz)/2 − dz² is 0.00, with z along the axis of Vzz. These counts move charge from anions to cations, so they compare only between sites with like neighbours, and to about 0.03 electron. A positive imbalance makes Vzz more positive, but uneven p orbitals, which aren't counted, often outweigh it.", "The gradient at Au is less sure than the known error says. Those of linear gold(I) were 11 to 38% too small, and those of square-planar gold(III) up to 1.9 mm/s off, most of all where the measured one is near zero."]}, "run_times": {"this_property": ["r²SCAN+rVV10 single point with electric field gradients (8 atoms, 128 k-points): 39 s on 4 vCPUs (Intel Xeon).", "r²SCAN+rVV10 single point (8 atoms, 128 k-points): 38 s on 4 vCPUs (Intel Xeon).", "Together these used 5.1 vCPU-minutes."]}}